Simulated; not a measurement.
{"formula": "CaLaRu2Si2", "space_group": "P4mm", "property": "electric field gradients and quadrupole couplings", "method": {"name": "r²SCAN", "program": "dft", "known_error": "In our tests on 74 crystals, 83 quadrupole couplings of various elements lay typically 10% from the measured ones, and within 25% four times in five, though small ones can be far off."}, "notes": ["The gradients are for atoms at rest. Vzz is the tensor's principal value of largest size. A coupling is the size of eQVzz/h, for the isotope's tabulated quadrupole moment Q (Stone, IAEA, INDC(NDS)-0833, 2021). A site's number counts its element's sites in the structure's order."], "caution": "Some of these results are doubtful; see the notes after them.", "structure": {"cell": {"a": 4.263, "c": 6.852}, "sites": [["Ca", "1a", 0, 0, 0], ["La", "1b", 0.5, 0.5, 0.3644], ["Ru", "2c", 0.5, 0, 0.6888], ["Si", "1a", 0, 0, 0.5209], ["Si", "1b", 0.5, 0.5, 0.8521]], "relaxed_in": "r²SCAN", "starting_structure": "a calculated one from the Open Quantum Materials Database"}, "values": {"sites": {"Ca": {"Vzz_1e21_V_per_m2": -0.93, "asymmetry": 0.0, "isotope": "43Ca", "quadrupole_coupling_size_MHz": 0.919, "highest_NQR_line_MHz": 0.197}, "La": {"Vzz_1e21_V_per_m2": -5.55, "asymmetry": 0.0, "Vzz_axis": "along c (towards a neighbouring Si)", "isotope": "139La", "quadrupole_coupling_size_MHz": 27.6, "highest_NQR_line_MHz": 5.92}, "Ru": {"Vzz_1e21_V_per_m2": 7.09, "asymmetry": 0.35, "isotope": "101Ru", "quadrupole_coupling_size_MHz": 78.8, "highest_NQR_line_MHz": 23.1}, "Si1": {"Vzz_1e21_V_per_m2": 0.4, "asymmetry": 0.0}, "Si2": {"Vzz_1e21_V_per_m2": 0.84, "asymmetry": 0.0}}}, "ground_state": {"method": "r²SCAN", "program": "dft", "energy_above_hull_meV_per_atom": 1, "magnetic_order": "none"}, "notes_on_the_results": {"notes": ["At Ca, Ru, Si1 and Si2, a coarser mesh of k-points may change the gradient by up to a quarter, or by 0.04 × 10²¹ V/m² where it is small."]}, "run_times": {"this_property": ["r²SCAN single point with electric field gradients (6 atoms, 3,136 k-points): 14 s on 16 vCPUs (AMD EPYC).", "r²SCAN single point with electric field gradients (6 atoms, 1,452 k-points): 29 s on 4 vCPUs (AMD EPYC).", "Together these used 5.7 vCPU-minutes."]}}